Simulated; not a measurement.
{"formula": "Fe3Cr2Ti(PO4)6", "space_group": "P1", "property": "refractive index and optical absorption", "method": {"name": "r²SCAN+U by independent particles, moved to HSE06's gap, without excitons, local fields, phonons or spin–orbit coupling", "program": "dft", "known_error": "We have no test on magnets, and in our tests on 54 other crystals with direct gaps over 1.2 eV, it missed the refractive index measured below the gap by 3% on average."}, "notes": ["HSE06 can hold up moments and open a false gap in a compound that is really a metal, as many with one d electron or a mixed valence are.", "The onsets share the error of HSE06's gap. In our tests on 44 magnetic insulators of 3d metals, HSE06 missed the measured gap, mostly an edge of absorption, by 0.7 eV on average, and was usually too wide.", "Coordinates of k are in the reciprocal axes of the conventional cell.", "The remaining notes are on the crystal's structure and ground state.", "In our tests on oxides, the gap in r²SCAN with a U missed measured ones by 0.5 eV on average, and was about as often too wide as too narrow.", "r²SCAN+U can choose the wrong magnetic order, or give one to a crystal that really has none.", "With a U, an order of the d orbitals can distort a crystal far more than it really does."], "caution": "Some of these results are doubtful; see the notes after them.", "structure": {"cell": {"a": 8.323, "b": 8.405, "c": 8.508, "alpha": 60.75, "beta": 61.08, "gamma": 61.5}, "sites": [["Fe", "1a", 0, 0, 0], ["Fe", "1a", 0.2135, 0.2085, 0.2046], ["Fe", "1a", 0.5019, 0.5012, 0.5048], ["Cr", "1a", 0.3578, 0.3558, 0.3557], ["Cr", "1a", 0.8569, 0.8568, 0.8577], ["Ti", "1a", 0.7154, 0.7107, 0.7107], ["P", "1a", 0.1114, 0.8003, 0.3899], ["P", "1a", 0.3092, 0.603, 0.905], ["P", "1a", 0.4044, 0.1047, 0.8054], ["P", "1a", 0.6007, 0.9094, 0.3184], ["P", "1a", 0.8127, 0.4006, 0.1041], ["P", "1a", 0.9026, 0.3092, 0.6045], ["O", "1a", 0.0404, 0.8366, 0.2396], ["O", "1a", 0.1021, 0.3116, 0.4471], ["O", "1a", 0.1076, 0.7552, 0.9244], ["O", "1a", 0.1731, 0.9631, 0.35], ["O", "1a", 0.2522, 0.0266, 0.8507], ["O", "1a", 0.278, 0.6036, 0.4004], ["O", "1a", 0.3096, 0.4423, 0.1033], ["O", "1a", 0.3543, 0.53, 0.7524], ["O", "1a", 0.3664, 0.1712, 0.9605], ["O", "1a", 0.4105, 0.2671, 0.6064], ["O", "1a", 0.4355, 0.1057, 0.3163], ["O", "1a", 0.4693, 0.6798, 0.852], ["O", "1a", 0.5304, 0.7507, 0.3643], ["O", "1a", 0.6106, 0.9519, 0.7816], ["O", "1a", 0.6122, 0.4052, 0.2637], ["O", "1a", 0.6718, 0.8616, 0.4772], ["O", "1a", 0.7516, 0.3456, 0.5301], ["O", "1a", 0.7524, 0.935, 0.1217], ["O", "1a", 0.7899, 0.6037, 0.9466], ["O", "1a", 0.8389, 0.4707, 0.6793], ["O", "1a", 0.8667, 0.2477, 0.0277], ["O", "1a", 0.9211, 0.1106, 0.7611], ["O", "1a", 0.9585, 0.771, 0.5906], ["O", "1a", 0.9669, 0.3705, 0.1715]], "relaxed_in": "r²SCAN+U (U = 2.5 eV on Fe, 1 eV on Cr and 1.4 eV on Ti)", "starting_structure": "a calculated one from the Materials Project"}, "values": {"refractive_index_at_long_wavelengths": 1.85, "electronic_permittivity": 3.42, "refractive_index_at_589_nm": 1.86, "refractive_index_at_589_nm_by_polarisation": {"at 52° from a": 1.75, "at 49° from b": 1.86, "at 24° from c": 1.96}, "birefringence_at_long_wavelengths": 0.042, "birefringence_at_589_nm": 0.21, "abbe_number": null, "onset_of_direct_absorption_at_1_per_μm_eV": 1.61, "onset_above_band_gap_eV": 0.1, "onset_of_direct_absorption_at_10_per_μm_eV": 4.34, "direct_absorption_at_589_nm_per_μm": 0.006, "efficiency_of_an_ideal_solar_cell_0.5_μm_thick_by_direct_absorption_percent": 18.3}, "ground_state": {"method": "r²SCAN+U", "program": "dft", "energy_above_hull_meV_per_atom": 62, "magnetic_order": "ferrimagnetic", "kind_of_order_is_decided_in_this_method": false}, "notes_on_the_results": {"notes": ["Every transition is moved up by 1.33 eV, which makes the least direct gap 1.61 eV, as in HSE06. The band gap in HSE06 is 1.52 eV, and without phonons nothing is absorbed between the two.", "The transition across r²SCAN+U's least direct gap, at a point near k = (0.44, 0.06, 0.37), is forbidden or nearly so: its Kane energy 2|p|²/m is under 0.01 eV. No transition at that point up to 3.0 eV higher has a mean Kane energy of 1 eV.", "The polarisations' onsets lie close together: their spread, from where one reaches 1 per μm to where all do, is 0.03 eV.", "Up to 9 eV, the mean ε₂, smoothed by 0.1 eV, has 5 peaks, of which the lowest in energy and the most prominent are 0.60 at 1.8 eV, 0.28 at 2.5 eV, 2.7 at 5.8 eV and 1.7 at 7.6 eV.", "Light of 589 nm lies above the direct gap, so the index there is the real part of a complex one, which we haven't tested and which can change fast with the wavelength. The mean index rises by 0.1080 from 656 to 486 nm, for an Abbe number of 8.0, which doesn't count, since the crystal absorbs at or near those wavelengths.", "Sunlight (AM1.5G) offers 28.5 mA/cm² above the band gap of 1.52 eV, of which a film 500 nm thick on a mirror, with no reflection at its front, absorbs 16.5 by direct transitions. With only the radiative loss of a perfect absorber with that gap, a film's efficiency would be 18.3%. That is as uncertain as the absorption near the edge.", "The shift exceeds the gap that it corrects, so the strength of the absorption near the edge is uncertain. Where that absorption is strong, the index is uncertain too, even at long wavelengths. In a magnet one shift for all transitions is crude, and those within an ion's own shell, which colour many such crystals, are missing.", "The remaining notes are on the crystal's structure and ground state.", "The crystal's relaxation began in space group R3 with 36 atoms in the primitive cell, and didn't keep that symmetry.", "The magnetic order is undecided, since the lowest states are too close to rank with confidence."]}, "run_times": {"this_property": ["HSE06 single point with band energies (36 atoms, 3×3×3 k-mesh, bands at 8 k-points, spin-polarised): 2.1 min on 32 vCPUs (AMD EPYC).", "r²SCAN+U single point with independent-particle optics (36 atoms, 144 k-points, 72-point k-mesh for the optics, 260 bands, k·p interpolation between the k-points, spin-polarised): 5.0 min on 16 vCPUs (AMD EPYC).", "r²SCAN+U single point with independent-particle optics (36 atoms, 144 k-points, 1 k-point for the optics, 71 empty bands, spin-polarised): 6.8 min on 16 vCPUs (AMD EPYC).", "Together these used 4.3 vCPU-hours."]}}